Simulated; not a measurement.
{"formula": "Cd(OH)2", "space_group": "P-3m1", "property": "lattice thermal conductivity", "of": {"temperature_K": 600}, "method": {"name": "the phonons' Boltzmann equation with three-phonon, four-phonon and isotope scattering, and wave-like tunnelling between branches, on forces from r²SCAN+rVV10", "program": "The DFT code, phono3py 4.13 and FourPhonon 1.3, with our own scripts for the force constants", "known_error": "In our tests near 300 K, some in PBEsol, crystals that were too anharmonic for this method or had imaginary modes came out at 0.3 to 4 times the measured value."}, "notes": ["The crystal is taken as perfectly ordered, and any mixing of its elements on one kind of site, as in a solid solution, would usually lower the conductivity, and greatly if their masses differ widely.", "Wavevectors q are in the reciprocal axes of the conventional cell.", "The remaining notes are on the crystal's structure and ground state.", "The gap of an oxide of Zn, Cd, In or tetravalent Sn in r²SCAN+rVV10 is often half the real one."], "caution": "Some of these results are doubtful; see the notes after them.", "structure": {"cell": {"a": 3.502, "c": 4.568}, "sites": [["Cd", "1a", 0, 0, 0], ["O", "2d", "1/3", "2/3", 0.2418], ["H", "2d", "1/3", "2/3", 0.4532]], "relaxed_in": "r²SCAN+rVV10", "starting_structure": "a calculated one from the Materials Project"}, "values": {"conductivity_W_per_m_K": null}, "ground_state": {"method": "r²SCAN+rVV10", "program": "dft", "energy_above_hull_meV_per_atom": 0, "magnetic_order": "none"}, "notes_on_the_results": {"notes": ["The conductivity isn't settled, since in displacements as large as thermal motion's at 600 K the cubic forces are 34.6% of the harmonic ones, and we trust force constants of the lattice at rest only up to 30%. The fitted force constants give no imaginary phonon.", "Its phonons' widths are on average 74.6% of their frequencies, counting none as over 100%, where we trust this perturbation theory only up to 8%. Without four-phonon scattering, whose calculated rates are unsure once they are so high, the mean width would be 13.8%. Much of the heat would pass by tunnelling between modes, which this method overestimates in a crystal of weakly bound layers, chains or molecules. The solution itself came to 2.14 W/(m K), as a mean over directions. That and the figures below may be far off, and count as no values. In our tests, crystals that were too anharmonic mostly came out at 0.4 to 0.9 times their measured conductivities, but CuI at 4 times. The force constants were fitted to the forces in 114 randomly displaced supercells, with Born charges found by perturbation theory with r²SCAN.", "By direction, the solution came to 0.95 W/(m K) in the plane of a and b, and 4.53 along c. The lowest isn't settled, since much of it is tunnelling between modes, which this method overestimates across weakly bound layers or chains.", "The heat capacity is 3.41 MJ/(m³ K). In displacements as large as classical thermal motion's, the cubic forces are 35% of the harmonic ones. The strongest bonds set that figure, which says little of a loosely held atom. Over all the modes, most of which carry little heat, the phonons' widths are on average 74.6% of their frequencies, and would be 13.8% without four-phonon scattering. Four-phonon collisions make 66% of the scattering of those that carry the heat.", "Half of the heat is carried by phonons below 64 cm⁻¹, and nine tenths below 147, in a spectrum that reaches 3774 and whose widest gap runs from 920 to 3731. Half is carried by free paths of over 2.7 nm, in modes that hold 0.72% of the heat capacity. Half is carried by phonons that are faster than 2.6 km/s, and half by those that live longer than 1.0 ps. These medians follow whichever modes still carry the heat, so more scattering can raise them.", "By frequency, in steps of 20 cm⁻¹ from zero, the shares of the heat are 6, 23, 17, 15, 9, 11, 6, 7 and 1%, with 5% above 180. By branch, counted from the lowest at each wavevector, the first 6 carry 10, 26, 59, 1, 1 and 0%, and the other 9 together 2%.", "These are the 8 modes with the largest shares of the heat on this mesh of 2,475 wavevectors, each with its number of equivalent wavevectors, its frequency, speed and lifetime, and their joint share: branch 3 at q = (1/15, 0, 0), ×6, 36 cm⁻¹, 4.9 km/s, 4.5 ps, 7.9%; branch 3 at q = (0, 0, 1/11), ×2, 23 cm⁻¹, 3.4 km/s, 20 ps, 5.4%; branch 3 at q = (1/15, 0, 1/11), ×6, 41 cm⁻¹, 4.3 km/s, 3.7 ps, 4.2%; branch 3 at q = (0, 1/15, 1/11), ×6, 42 cm⁻¹, 4.4 km/s, 2.8 ps, 3.3%; branch 1 at q = (1/15, 0, 0), ×6, 14 cm⁻¹, 2.0 km/s, 9.1 ps, 2.7%; branch 2 at q = (1/15, 0, 0), ×6, 18 cm⁻¹, 2.4 km/s, 5.2 ps, 2.2%; branch 3 at q = (1/15, 1/15, 0), ×6, 62 cm⁻¹, 4.6 km/s, 1.9 ps, 2.1%; branch 3 at q = (1/15, 1/15, 1/11), ×12, 64 cm⁻¹, 4.3 km/s, 1.0 ps, 1.9%. The modes nearest Γ also stand for the longer waves that the mesh misses, so their shares, and those of the lowest frequencies, depend on the mesh. The four-phonon rates are sampled at random, so the lifetime and share of a mode that is scattered mostly that way can be far off.", "It would be 86% higher without four-phonon scattering, the same with one isotope of each element, and the same by relaxation times, which treat every collision as resisting the flow. Tunnelling between modes gives 75% of it, or 1.6 W/(m K), which is left out of the shares of the heat above. Our own correction for the longest sound waves, which phono3py's mesh samples poorly, gives 3% of the conductivity. In grains of 100 nm, whose walls scatter every phonon, it is 2.10 W/(m K), or 98% as much. That includes 1.6 W/(m K) of tunnelling, which was calculated again with the walls' scattering added to the modes' widths. Of the heat in those grains, tunnelling aside, half is carried below 68 cm⁻¹ and nine tenths below 149, and the lowest three branches carry 95%. Tunnelling isn't calculated again for the mean values without four-phonon scattering and with one isotope of each element, but is held at 1.6 W/(m K).", "By the fitted force constants, the lowest optical mode at Γ is 249 cm⁻¹, moving the atoms mostly perpendicular to c, with 97% of its kinetic energy on O; and the lowest mode of the waves that double the cell, at A, is 49 cm⁻¹, moving the atoms mostly perpendicular to c, with 82% of its kinetic energy on Cd and 18% on O. A mode can be low because its atoms are heavy, so these shares needn't show which atom is held most loosely.", "At 600 K its phonons are strongly damped. Heat then also shifts their frequencies, which is left out, and can change the value by a third or more. The widths and the four-phonon share may be too high, and the conductivity too low, since the crystal has stiff bonds, with phonons up to 3774 cm⁻¹, and where such bonds swing, as in a molecular ion, this method can overstate four-phonon scattering. Hydrogen's zero-point motion is large, and its effect on the force constants is left out. In our test, r²SCAN gave LiH 1.5 times its measured conductivity, and NaH 3 times a pressed pellet's.", "A separate calculation of its harmonic spectrum, by frozen waves, found no imaginary mode at its own wavevectors."]}, "run_times": {"this_property": ["Drawing of randomly displaced supercells: 1 s on 4 vCPUs (AMD EPYC).", "r²SCAN+rVV10 single point, 116 runs: from 6 s (20 atoms, 18 k-points) to 17 s (30 atoms, 18 k-points) on 4 vCPUs (AMD EPYC), summing to 21 min.", "r²SCAN+rVV10 single point, 2 runs (30 atoms, 3×3×3 k-mesh): 6 to 8 s each on 16 vCPUs (AMD EPYC).", "r²SCAN DFPT permittivity and Born charges with their ground state (5 atoms, 384 k-points, further k-points of its own for the field's response): 26 s on 4 vCPUs (AMD EPYC).", "phono3py and FourPhonon, phonon Boltzmann transport with three-phonon scattering and randomly sampled four-phonon processes, after a fit of force constants to given forces (5 atoms, 2,475 three-phonon q-points): 2.3 min on 16 vCPUs (AMD EPYC).", "Together these used 2.1 vCPU-hours."]}}